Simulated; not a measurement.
{"formula": "AgPd(IO3)3", "space_group": "P-1", "property": "an insulator's quasiparticle gap, with spin–orbit coupling", "method": {"name": "G₀W₀ with spin–orbit coupling, starting from the crystal as relaxed in r²SCAN", "program": "dft", "run_in": "G₀W₀ with spin–orbit coupling", "as_run": ["G₀W₀ from r²SCAN, by the DFT code, on the structure that r²SCAN relaxed in the DFT code, with the screening's full dependence on frequency and without phonons. Each band edge is then moved as spin–orbit coupling moves it in r²SCAN."], "by_quantity": ["band gap, least direct gap: G₀W₀ from r²SCAN, plus r²SCAN's shift by spin–orbit coupling"], "in_general": "One step of many-body perturbation theory corrects the band edges, usually r²SCAN's. With elements beyond Ni, each then moves as spin–orbit coupling moves it in r²SCAN. Excitons and phonons are left out. On 23 heavy-atom crystals it missed measured gaps by 0.2 eV on average and 0.9 at worst, mostly too wide. Beyond those, CsF's was 0.8 too narrow. Copper's filled d levels make gaps about 1 eV too narrow, probably partly because our basis is incomplete. The DFT code calculates the quasiparticle levels, and r²SCAN's with and without the coupling. Our own scripts extrapolate the first in plane waves and k-points, interpolate them onto the crystal's denser bands, and add the coupling's effect.", "caveats": ["No parameter was fitted to measurement, but r²SCAN is G₀W₀'s usual start here because it came nearest to measured gaps in tests, which may have included this crystal."]}, "notes": ["G₀W₀ from r²SCAN, by the DFT code, on the structure that r²SCAN relaxed in the DFT code, with the screening's full dependence on frequency and without phonons. Each band edge is then moved as spin–orbit coupling moves it in r²SCAN."], "values": {"band_gap_by_G₀W₀_plus_r²SCAN's_shift_by_spin–orbit_coupling_in_eV": 3.43, "least_direct_gap_by_G₀W₀_plus_r²SCAN's_shift_by_spin–orbit_coupling_in_eV": 3.49, "excess_of_the_least_direct_gap_over_the_band_gap_by_G₀W₀_plus_r²SCAN's_shift_by_spin–orbit_coupling_in_eV": 0.06}, "structure": {"cell": {"a": 7.385, "b": 8.078, "c": 8.519, "alpha": 63.18, "beta": 76.7, "gamma": 82.74}, "sites": [["Ag", "2i", 0.3085, 0.164, 0.1635], ["Pd", "1a", 0, 0, 0], ["Pd", "1b", 0, 0, 0.5], ["I", "2i", 0.2588, 0.6448, 0.7632], ["I", "2i", 0.2815, 0.2054, 0.5992], ["I", "2i", 0.3045, 0.7114, 0.2145], ["O", "2i", 0.0817, 0.2222, 0.7703], ["O", "2i", 0.107, 0.861, 0.7236], ["O", "2i", 0.137, 0.2272, 0.438], ["O", "2i", 0.2198, 0.56, 0.0018], ["O", "2i", 0.2724, 0.9329, 0.014], ["O", "2i", 0.3253, 0.4466, 0.5065], ["O", "2i", 0.3319, 0.828, 0.3469], ["O", "2i", 0.4512, 0.3282, 0.8649], ["O", "2i", 0.4781, 0.764, 0.6874]], "relaxed_in": "r²SCAN", "starting_structure": "a measured one from the Crystallography Open Database"}, "notes_on_the_results": {"notes": ["Band gap in G₀W₀, with spin–orbit coupling: 3.43 eV, indirect, from Γ to the zone-boundary point k = (0.5, 0, 0). The least direct gap is 3.49 eV, at the zone-boundary point k = (0.5, 0, 0). Other k-points, in another valley or along a flat band, lie so near an edge in energy that whether the gap is direct is too close to tell. Taken at face value, the valence band is 0.01 eV lower at the zone-boundary point k = (0, 0.5, 0) than at Γ, and the conduction band is about as high at the zone-boundary point k = (0.5, 0, 0.5) as at the zone-boundary point k = (0.5, 0, 0). Here k is in the reciprocal axes of the conventional cell. Without the coupling the band gap is 3.50 eV. The steps and the error that follow are of that gap.", "In r²SCAN, G₀W₀'s two edge states lie 1.94 eV apart. That is 0.07 eV more than r²SCAN's gap, so they aren't both r²SCAN's own band edges. With bare exact exchange in place of r²SCAN's exchange and correlation they would lie 12.0 eV apart, so screening takes back 8.5 eV. The quasiparticles' weights Z are 0.73 at the top and 0.75 at the bottom.", "Convergence: 12 k-points, with the screening and the empty bands cut off at 100 eV, give an unconverged 3.50 eV. Extrapolating the mesh, from 8 and 12 points, changes that by −0.01 eV. Extrapolating the basis, by runs with harder PAW files and cutoffs of up to 260 eV on a coarser mesh, and by a remainder that is fitted to higher cutoffs in small cells, changes it by +0.01 eV. The numerical error is about ±0.06 eV, mostly from the basis."], "on_the_method": {"caveats": ["The numerical error is about ±0.06 eV, mostly from the basis."], "uncertainty_of_the_calculation": {"band gap": "0.06 eV"}}}, "run_times": {"this_calculation": ["G₀W₀@r²SCAN quasiparticle energies with their ground state, 3 runs (28 atoms): from 36 s (2×2×2 k-mesh, 1,144 bands, 100 eV screening cutoff) to 77 s (12 k-points, 1,144 bands, 100 eV screening cutoff) on 16 vCPUs, summing to 2.6 min.", "G₀W₀@r²SCAN quasiparticle energies with their ground state, 2 runs (28 atoms, 2 k-points): 23 s (1,144 bands, 100 eV screening cutoff) and 49 s (1,220 bands, 105 eV screening cutoff) on 4 vCPUs (AMD EPYC).", "G₀W₀@r²SCAN quasiparticle energies with their ground state (28 atoms, 2 k-points, 4,342 bands, 260 eV screening cutoff): 82 s on 60 vCPUs (AMD EPYC).", "r²SCAN single point with band energies (28 atoms, 3×3×3 k-mesh, bands at 5 k-points): 9 s on 16 vCPUs (AMD EPYC).", "r²SCAN+SOC single point with band energies (28 atoms, 3×3×3 k-mesh, with a search for the band edges over many further k-points): 51 s on 16 vCPUs (AMD EPYC).", "Together these used 2.4 vCPU-hours."]}}